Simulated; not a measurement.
{"formula": "Ba4BiSbO", "space_group": "I4mm", "property": "large polarons", "method": {"name": "r²SCAN+rVV10, by Fröhlich's model and Feynman's solution of it, from the band masses, the Born charges and the vibrations at Γ, with the response to a field in r²SCAN", "program": "dft", "known_error": "In our tests on six simple semiconductors and halides, the electrons' coupling lay within 20% of the value that follows from measurements in five (listed by Devreese, arXiv:cond-mat/0004497) and was half of it in CuCl (whose measured phonon we took from memory), and holes, edges of d or f bands and compounds of Pb, Bi or Po weren't tested."}, "notes": ["Spin–orbit coupling is left out. Where an edge is made of the levels of Bi or Sb, other than s levels, it can change that carrier's mass severalfold, and the other values change with the mass.", "Masses are in electron masses, at the polar phonons' energy from each band edge, and α is the Fröhlich coupling. The model leaves out short-range forces, which can trap a carrier whatever its α.", "Here k is in the reciprocal vectors of the cell that is given.", "The remaining notes are on the crystal's structure and ground state.", "The ground state's two gaps alone don't show whether spin–orbit coupling has inverted the bands.", "Without spin–orbit coupling, the gap in r²SCAN+rVV10 of a compound of Pb, Bi or Po can be far wider than the real one, as it is in PbTe and Bi₂Te₃.", "With spin–orbit coupling a gap in r²SCAN+rVV10 is usually too narrow, unless the bands are inverted, so it needn't be nearer the real one than the gap without."], "caution": "Some of these results are doubtful; see the notes after them.", "values": {"electron_frohlich_coupling": 0.962, "electron_polaron_binding_meV": 20, "electron_polaron_mass_m_e": 0.27, "hole_frohlich_coupling": 1.19, "hole_polaron_binding_meV": 24, "hole_polaron_mass_m_e": 0.43, "mean_longitudinal_polar_phonon_meV": 20}, "structure": {"cell": {"a": 5.237, "c": 18.701}, "sites": [["Ba", "2a", 0, 0, 0], ["Ba", "2a", 0, 0, 0.3462], ["Ba", "4b", 0, 0.5, 0.1625], ["Bi", "2a", 0, 0, 0.8028], ["Sb", "2a", 0, 0, 0.5291], ["O", "2a", 0, 0, 0.1426]], "relaxed_in": "r²SCAN+rVV10", "starting_structure": "a calculated one, made by putting other elements into a structure from the Materials Project or the Crystallography Open Database and relaxing it with the learned potential PET-OMat"}, "ground_state": {"method": "r²SCAN+rVV10", "program": "dft", "energy_above_hull_meV_per_atom": 0, "magnetic_order": "none"}, "notes_on_the_results": {"notes": ["ε∞ is 8.36 and ε₀ is 21.6, and 1/ε∞ − 1/ε₀, as a mean over directions, is 0.0729. The longitudinal polar modes that screen most lie between 11 and 32 meV.", "Electrons, at the zone-boundary point k = (0, 0, 1): the conductivity mass is 0.22, and α uses ⟨√m⟩² = 0.25. Summed over the polar modes, α is 0.96, and with a mean phonon of 20 meV the length √(ħ/2mω) is 27.6 Å. The polaron is bound by 19.6 meV, and its mass is 0.27. With the band's anisotropy, the coupling is taken to add to the polaron's mass as α = 1.12 would in a round band. By direction and band, the masses run from about 0.16 to 0.79 or more, so one mass stands for them only roughly.", "Holes, at the zone-boundary point k = (0, 0, 1): the conductivity mass is 0.33, and α uses ⟨√m⟩² = 0.38, over 2 bands. Summed over the polar modes, α is 1.19, and with a mean phonon of 20 meV the length √(ħ/2mω) is 22.3 Å. The polaron is bound by 24.3 meV, and its mass is 0.43. With the band's anisotropy, the coupling is taken to add to the polaron's mass as α = 1.53 would in a round band. By direction and band, the masses run from about 0.11 to 2.2 or more, so one mass stands for them only roughly.", "With so narrow a calculated gap, ε∞ and a light band's mass can be far off, and the polarons' values with them.", "Spin–orbit coupling may invert the bands, and these values, which leave it out, could then be far off."]}, "run_times": {"this_property": ["r²SCAN+rVV10 finite-difference Γ-point phonons with their ground state (7 atoms, 100 k-points): 6.9 min on 4 vCPUs (Intel Xeon Platinum 8259CL).", "r²SCAN DFPT permittivity and Born charges with their ground state (7 atoms, 100 k-points, 600-point k-mesh for the density and further k-points of its own for the field's response): 1.8 min on 4 vCPUs (Intel Xeon 6975P-C).", "r²SCAN+rVV10 single point with band energies (7 atoms, 100 k-points, bands at 49 k-points): 14 s on 4 vCPUs (AMD EPYC).", "Together these used 36 vCPU-minutes."]}}